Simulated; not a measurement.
{"material": "SrGe on β-Ga₂O₃(100)", "family": "contacts to zinc oxide and gallium oxide", "design": {"semiconductor": "beta-Ga2O3", "face": "(100)", "contact": "SrGe"}, "name": "SrGe on β-Ga₂O₃(100)", "semiconductor": "beta-Ga2O3", "semiconductor_face": "(100)", "contact": "SrGe", "contact_structure": "relaxed from COD 2311053", "contact_space_group": "Cmcm", "spin": "none, so any magnetic order is left out", "terminating_element": null, "segregated_element": null, "method": "Periodic cells of alternating semiconductor and contact, each with two interfaces and its own orientation of the contact, which takes the strain. The learned potential PET-MAD chose each cell's endings and arrangement. The DFT code then relaxed all but the semiconductor's middle in r²SCAN (PAW, 480 eV). A barrier joins r²SCAN's Fermi level to the bulk's HSE06 band edges through the electrostatic potential in that middle. It and the interface energy are means of the cell's two interfaces. The interface energy is against the bulk semiconductor and the strained contact, whose strain energy is the learned potential's, at the chemical potentials given, which are in the middle of any range that is left free, and against the pure element for any added atoms. That with no reservoir has each cell at the potentials that favour it least, of those that the two crystals allow. A relaxation has settled once its forces are under 0.12 eV/Å and the next step promises under 0.03 eV, or once they are under 0.35 eV/Å and two steps have gained under 0.03 eV.", "check_against_measurements": {"summary": "This method failed its comparison with measurements on such contacts. Against published electron barriers of 28 contacts on ZnO and β-Ga₂O₃, it was 0.57 eV off (root mean square), and 0.28 eV too low on average. The difference between two contacts was 0.75 eV off, which is worse than the 0.25 eV of predicting none, as it makes barriers vary with the metal far more than measured ones do. Compounds and interface energies are unchecked. That comparison came before the search was made to favour stoichiometric faces, and a rerun of most of its cases was still worse than predicting none. The calculated gaps of ZnO and β-Ga₂O₃ are only 2.50 and 4.19 eV, against a measured 3.35 (as quoted in Allen's thesis, University of Canterbury, 2008) and 4.88 (as quoted by Mock et al., Physical Review B 96, 245205, 2017), so hole barriers are probably too low. So these values are this method's, and aren't known to be a real contact's.", "properties": {}}, "notes": ["every interface is clean and at 0 K; the search lets the outer 3 to 4 Å of each crystal mix, which for a reactive metal can take up most or all of the contact, as that may be only 11 Å thick", "the search is short and can miss the lowest arrangement, and the barriers have no image lowering or band bending", "the k-mesh is shifted to leave out the zone's centre, so states at a band's very edge aren't sampled; a negative barrier means that the Fermi level lies in the band, and its size is rough", "in choosing the cells, any more or less O than a stoichiometric face has was priced at whichever end of the semiconductor's range of chemical potentials favours it least"], "caution": "Some of these results are doubtful; see the notes after them.", "electron_barrier_eV": -0.1, "hole_barrier_eV": 4.28, "hse06_band_gap_eV": 4.19, "interface_energy_J_per_m2": -2.08, "interface_energy_with_no_reservoir_J_per_m2": -0.26, "values_are": "means over the cells", "cells_without_a_result": 0, "barrier_standard_error_eV": 0.19, "barrier_standard_error_is": "from the 0.27 eV by which such a contact's cells usually scatter", "chemical_potentials_against_the_elements_eV": {"Ga": -2.61, "O": -1.74, "Sr": -0.73, "Ge": -0.73}, "cells": [{"contact_face": "(110)", "contact_strains_percent": [-3.2, -6.1], "area_angstrom2": 70.6, "formula": "Ga71Ge18O113Sr25", "electron_barrier_eV": -0.23, "hole_barrier_eV": 4.42, "interface_energy_J_per_m2": -2.08, "k_mesh": [6, 2, 1], "largest_force_eV_per_angstrom": 0.08, "relaxation_settled": true, "thickest_mixed_layer_angstrom": 1.5, "contact_atoms": 43, "contact_atoms_over_3.6_angstrom_from_the_semiconductors": 30, "structure_from_the_learned_potential": {"lattice_angstrom": [[0.0, 5.808, 0.0], [-12.153, 0.0, 0.0], [-1.891, -0.245, 44.598]], "species": ["Ge", "Ge", "Ge", "Ge", "Ge", "Ge", "Sr", "Sr", "Sr", "Sr", "Sr", "O", "O", "Sr", "O", "O", "Ga", "O", "Ga", "Ga", "O", "Sr", "O", "O", "O", "O", "O", "O", "O", "O", "O", "Ga", "Ga", "Ga", "Ga", "O", "Ga", "Ga", "Ga", "Ga", "O", "O", "O", "O", "O", "O", "O", "O", "Ga", "Ga", "Ga", "Ga", "Ga", "Ga", "O", "Ga", "Ga", "O", "O", "O", "O", "O", "O", "O", "O", "O", "O", "O", "O", "O", "O", "O", "Ga", "Ga", "Ga", "Ga", "Ga", "Ga", "Ga", "Ga", "O", "O", "O", "O", "O", "O", "O", "O", "Ga", "Ga", "Ga", "Ga", "Ga", "Ga", "Ga", "Ga", "O", "O", "O", "O", "O", "O", "O", "O", "O", "O", "O", "O", "O", "O", "O", "O", "Ga", "Ga", "Ga", "Ga", "Ga", "Ga", "Ga", "Ga", "O", "O", "O", "O", "O", "O", "O", "O", "Ga", "Ga", "Ga", "Ga", "Ga", "Ga", "Ga", "Ga", "O", "O", "O", "O", "O", "O", "O", "O", "O", "O", "O", "O", "O", "O", "O", "O", "Ga", "Ga", "Ga", "Ga", "Ga", "Ga", "Ga", "Ga", "O", "O", "O", "O", "O", "O", "O", "O", "Ga", "Ga", "Ga", "Ga", "Ga", "Ga", "Ga", "Ga", "O", "O", "O", "O", "O", "O", "O", "O", "O", "O", "Ga", "Ga", "O", "O", "O", "Ga", "Ga", "O", "O", "Sr", "Sr", "Sr", "O", "O", "Sr", "Sr", "Sr", "Ge", "Ge", "Ge", "Ge", "Ge", "Ge", "Sr", "Sr", "Sr", "Sr", "Sr", "Sr", "Ge", "Ge", "Ge", "Ge", "Ge", "Ge", "Sr", "Sr", "Sr", "Sr", "Sr", "Sr"], "cartesian_positions_angstrom": [[-3.693, 2.708, -17.999], [-11.803, 2.676, -17.995], [-7.695, 2.632, -17.924], [-9.722, 4.06, -17.299], [-5.716, 4.148, -17.3], [-1.673, 4.103, -17.214], [-1.722, 1.17, -16.1], [-9.813, 1.098, -16.092], [-5.615, 1.216, -15.958], [-11.624, 4.066, -14.698], [-4.226, 4.204, -14.259], [-11.69, 0.646, -14.428], [-3.548, 0.668, -14.431], [-7.736, 4.232, -14.317], [-9.011, 0.384, -13.796], [-6.108, 0.091, -13.541], [-10.537, 1.461, -13.056], [-6.096, 2.593, -13.59], [-4.66, 1.404, -13.044], [-7.544, 1.324, -13.041], [-9.076, 2.759, -12.979], [-1.517, 0.838, -12.908], [-12.051, 2.707, -12.815], [-3.17, 2.676, -12.782], [-10.492, 1.418, -11.146], [-4.78, 1.463, -11.131], [-7.526, 1.52, -11.142], [-7.547, 4.178, -11.064], [-1.529, 4.484, -11.071], [-4.614, 4.208, -11.038], [-10.61, 4.217, -11.002], [-9.124, 2.986, -10.962], [-6.075, 2.959, -10.735], [-0.042, 3.106, -10.945], [-2.985, 3.104, -10.927], [-1.524, 1.732, -10.786], [-7.583, 5.755, -10.049], [-4.611, 5.766, -10.015], [-10.588, 5.765, -10.001], [-1.519, 0.115, -9.832], [-9.093, 2.848, -9.015], [-9.066, 0.023, -9.014], [-6.081, 2.84, -8.885], [-6.107, 0.007, -8.994], [-3.076, 2.962, -8.993], [-12.133, 2.957, -9.007], [-3.119, 0.09, -8.993], [-12.086, 0.09, -8.979], [-1.516, 2.929, -7.941], [-7.632, 2.898, -7.853], [-10.623, 2.91, -7.928], [-4.536, 2.918, -7.838], [-9.11, 5.733, -7.03], [-6.091, 5.726, -7.02], [-1.521, 4.557, -7.103], [-3.051, 5.75, -7.021], [-12.13, 5.741, -7.029], [-7.604, 4.51, -7.009], [-10.615, 4.519, -7.054], [-4.564, 4.534, -7.004], [-1.525, 1.357, -6.956], [-7.602, 1.318, -6.902], [-10.62, 1.345, -6.926], [-4.558, 1.334, -6.897], [-3.021, 0.151, -5.074], [-0.005, 0.148, -5.086], [-9.124, 0.148, -5.072], [-6.077, 0.15, -5.07], [-3.038, 2.77, -4.931], [0.0, 2.77, -4.931], [-9.115, 2.77, -4.931], [-6.076, 2.77, -4.931], [-1.519, 1.561, -4.864], [-10.634, 1.561, -4.864], [-7.596, 1.561, -4.864], [-4.557, 1.561, -4.864], [-3.038, 4.38, -4.054], [0.0, 4.38, -4.054], [-9.115, 4.38, -4.054], [-6.076, 4.38, -4.054], [-1.519, 4.423, -3.02], [-10.634, 4.423, -3.02], [-7.596, 4.423, -3.02], [-4.557, 4.423, -3.02], [-1.519, 1.426, -2.931], [-10.634, 1.426, -2.931], [-7.596, 1.426, -2.931], [-4.557, 1.426, -2.931], [0.0, 1.469, -1.897], [-9.115, 1.469, -1.897], [-6.076, 1.469, -1.897], [-3.038, 1.469, -1.897], [-1.519, 4.288, -1.087], [-10.634, 4.288, -1.087], [-7.596, 4.288, -1.087], [-4.557, 4.288, -1.087], [0.0, 3.079, -1.02], [-9.115, 3.079, -1.02], [-6.076, 3.079, -1.02], [-3.038, 3.079, -1.02], [0.0, 5.69, -0.913], [-9.115, 5.69, -0.913], [-6.076, 5.69, -0.913], [-3.038, 5.69, -0.913], [-1.519, 4.504, 0.913], [-10.634, 4.504, 0.913], [-7.596, 4.504, 0.913], [-4.557, 4.504, 0.913], [-1.519, 1.308, 1.02], [-10.634, 1.308, 1.02], [-7.596, 1.308, 1.02], [-4.557, 1.308, 1.02], [0.0, 0.099, 1.087], [-9.115, 0.099, 1.087], [-6.076, 0.099, 1.087], [-3.038, 0.099, 1.087], [-1.519, 2.918, 1.897], [-10.634, 2.918, 1.897], [-7.596, 2.918, 1.897], [-4.557, 2.918, 1.897], [0.0, 2.961, 2.931], [-9.115, 2.961, 2.931], [-6.076, 2.961, 2.931], [-3.038, 2.961, 2.931], [0.0, 5.772, 3.02], [-9.115, 5.772, 3.02], [-6.076, 5.772, 3.02], [-3.038, 5.772, 3.02], [-10.634, 0.006, 4.054], [-7.596, 0.006, 4.054], [-4.557, 0.006, 4.054], [-1.519, 0.006, 4.054], [0.0, 2.826, 4.864], [-9.115, 2.826, 4.864], [-6.076, 2.826, 4.864], [-3.038, 2.826, 4.864], [-10.634, 1.616, 4.931], [-7.596, 1.616, 4.931], [-4.557, 1.616, 4.931], [-1.519, 1.616, 4.931], [-10.647, 4.237, 5.079], [-7.596, 4.239, 5.074], [-4.544, 4.237, 5.079], [-1.519, 4.236, 5.088], [-9.128, 3.063, 6.9], [-6.063, 3.062, 6.9], [-3.029, 3.031, 6.94], [-0.009, 3.031, 6.94], [-6.058, 5.652, 7.038], [-0.009, 5.645, 7.065], [-9.135, 5.652, 7.039], [-3.03, 5.645, 7.065], [-7.597, 4.467, 7.012], [-4.543, 4.441, 7.036], [-10.651, 4.441, 7.037], [-1.52, 4.432, 7.052], [-9.145, 1.478, 7.832], [-6.045, 1.478, 7.831], [-3.024, 1.452, 7.904], [-0.013, 1.452, 7.905], [-7.595, 1.539, 8.856], [-10.63, 1.492, 8.967], [-4.56, 1.492, 8.966], [-7.597, 4.356, 8.97], [-1.519, 1.435, 9.016], [-4.546, 4.306, 9.031], [-10.647, 4.307, 9.032], [-1.52, 4.298, 9.05], [-9.106, 4.452, 9.968], [-6.088, 4.452, 9.967], [-3.033, 4.288, 10.052], [-0.008, 4.289, 10.053], [-7.596, 1.434, 10.715], [-10.648, 1.344, 10.869], [-4.546, 1.344, 10.869], [-1.521, 1.203, 10.921], [-9.067, 0.209, 10.97], [-6.126, 0.208, 10.971], [-9.025, 2.876, 11.021], [-6.163, 2.874, 11.02], [-3.098, 0.039, 11.08], [-12.095, 0.04, 11.081], [-3.038, 2.708, 11.07], [0.001, 2.71, 11.072], [-10.616, 1.707, 12.845], [-4.576, 1.708, 12.846], [-9.166, 2.898, 12.908], [-6.026, 2.898, 12.907], [-1.52, 1.377, 12.984], [-1.521, 4.134, 12.992], [-7.596, 1.943, 13.24], [-2.872, 2.758, 13.058], [-0.17, 2.756, 13.058], [-5.822, 4.332, 13.949], [-9.367, 4.33, 13.953], [-11.735, 5.565, 13.965], [-3.456, 5.566, 13.964], [-7.595, 5.782, 14.628], [-11.848, 3.16, 14.787], [-3.342, 3.159, 14.79], [-9.894, 3.056, 16.099], [-5.296, 3.056, 16.098], [-1.517, 2.974, 16.267], [-1.518, 0.069, 17.498], [-5.522, 0.097, 17.483], [-9.669, 0.097, 17.486], [-7.596, 1.542, 17.988], [-3.531, 1.456, 18.293], [-11.661, 1.456, 18.295], [-7.596, 4.374, 19.4], [-3.54, 4.358, 19.55], [-11.651, 4.357, 19.552], [-5.592, 1.281, 20.687], [-1.519, 1.272, 20.755], [-9.602, 1.28, 20.69], [-5.588, 4.129, 22.078], [-1.516, 4.132, 22.127], [-9.606, 4.124, 22.088], [-7.596, 5.592, 22.686], [-3.563, 5.583, 22.724], [-11.627, 5.582, 22.729], [-7.595, 2.639, 24.09], [-3.557, 2.636, 24.09], [-11.635, 2.63, 24.106], [-5.583, 5.367, 25.268], [-1.529, 5.338, 25.277], [-9.609, 5.352, 25.283]]}, "structure_relaxed_in_r2scan": {"lattice_angstrom": [[0.0, 5.808, 0.0], [-12.153, 0.0, 0.0], [-1.871, -0.324, 44.667]], "species": ["Ge", "Ge", "Ge", "Ge", "Ge", "Ge", "Sr", "Sr", "Sr", "Sr", "Sr", "O", "O", "Sr", "O", "O", "Ga", "O", "Ga", "Ga", "O", "Sr", "O", "O", "O", "O", "O", "O", "O", "O", "O", "Ga", "Ga", "Ga", "Ga", "O", "Ga", "Ga", "Ga", "Ga", "O", "O", "O", "O", "O", "O", "O", "O", "Ga", "Ga", "Ga", "Ga", "Ga", "Ga", "O", "Ga", "Ga", "O", "O", "O", "O", "O", "O", "O", "O", "O", "O", "O", "O", "O", "O", "O", "Ga", "Ga", "Ga", "Ga", "Ga", "Ga", "Ga", "Ga", "O", "O", "O", "O", "O", "O", "O", "O", "Ga", "Ga", "Ga", "Ga", "Ga", "Ga", "Ga", "Ga", "O", "O", "O", "O", "O", "O", "O", "O", "O", "O", "O", "O", "O", "O", "O", "O", "Ga", "Ga", "Ga", "Ga", "Ga", "Ga", "Ga", "Ga", "O", "O", "O", "O", "O", "O", "O", "O", "Ga", "Ga", "Ga", "Ga", "Ga", "Ga", "Ga", "Ga", "O", "O", "O", "O", "O", "O", "O", "O", "O", "O", "O", "O", "O", "O", "O", "O", "Ga", "Ga", "Ga", "Ga", "Ga", "Ga", "Ga", "Ga", "O", "O", "O", "O", "O", "O", "O", "O", "Ga", "Ga", "Ga", "Ga", "Ga", "Ga", "Ga", "Ga", "O", "O", "O", "O", "O", "O", "O", "O", "O", "O", "Ga", "Ga", "O", "O", "O", "Ga", "Ga", "O", "O", "Sr", "Sr", "Sr", "O", "O", "Sr", "Sr", "Sr", "Ge", "Ge", "Ge", "Ge", "Ge", "Ge", "Sr", "Sr", "Sr", "Sr", "Sr", "Sr", "Ge", "Ge", "Ge", "Ge", "Ge", "Ge", "Sr", "Sr", "Sr", "Sr", "Sr", "Sr"], "cartesian_positions_angstrom": [[-3.715, 2.749, -18.031], [-11.817, 2.709, -18.027], [-7.712, 2.654, -17.966], [-9.734, 4.059, -17.305], [-5.748, 4.158, -17.294], [-1.685, 4.13, -17.244], [-1.751, 1.182, -16.149], [-9.837, 1.092, -16.133], [-5.627, 1.223, -15.988], [-11.66, 4.068, -14.718], [-4.194, 4.196, -14.33], [-11.671, 0.669, -14.432], [-3.568, 0.703, -14.46], [-7.752, 4.222, -14.405], [-9.005, 0.396, -13.801], [-6.108, 0.086, -13.548], [-10.514, 1.465, -13.068], [-6.098, 2.611, -13.551], [-4.672, 1.396, -13.049], [-7.534, 1.321, -13.055], [-9.059, 2.771, -12.945], [-1.52, 0.864, -12.959], [-12.027, 2.712, -12.806], [-3.188, 2.675, -12.773], [-10.498, 1.417, -11.134], [-4.759, 1.458, -11.111], [-7.526, 1.514, -11.127], [-7.549, 4.168, -10.998], [-1.527, 4.474, -11.061], [-4.608, 4.192, -10.973], [-10.612, 4.21, -10.949], [-9.117, 2.99, -10.975], [-6.073, 2.948, -10.744], [-0.038, 3.101, -10.957], [-2.987, 3.099, -10.942], [-1.519, 1.731, -10.787], [-7.582, 5.764, -10.041], [-4.604, 5.769, -10.001], [-10.59, 5.775, -9.992], [-1.52, 0.115, -9.858], [-9.097, 2.845, -8.988], [-9.069, 0.023, -8.98], [-6.078, 2.842, -8.867], [-6.104, 0.012, -8.96], [-3.062, 2.955, -8.966], [-12.137, 2.952, -8.982], [-3.102, 0.084, -8.958], [-12.098, 0.086, -8.953], [-1.512, 2.928, -7.932], [-7.629, 2.901, -7.86], [-10.623, 2.913, -7.928], [-4.534, 2.919, -7.847], [-9.109, 5.73, -7.032], [-6.088, 5.721, -7.022], [-1.517, 4.541, -7.031], [-3.046, 5.741, -7.02], [-12.132, 5.734, -7.027], [-7.604, 4.502, -6.963], [-10.617, 4.512, -7.003], [-4.561, 4.524, -6.96], [-1.52, 1.354, -6.907], [-7.602, 1.321, -6.868], [-10.623, 1.345, -6.89], [-4.556, 1.334, -6.866], [-3.025, 0.158, -5.042], [-0.002, 0.155, -5.052], [-9.123, 0.156, -5.041], [-6.078, 0.157, -5.04], [-3.038, 2.77, -4.931], [0.0, 2.77, -4.931], [-9.115, 2.77, -4.931], [-6.076, 2.77, -4.931], [-1.519, 1.561, -4.864], [-10.634, 1.561, -4.864], [-7.596, 1.561, -4.864], [-4.557, 1.561, -4.864], [-3.038, 4.38, -4.054], [0.0, 4.38, -4.054], [-9.115, 4.38, -4.054], [-6.076, 4.38, -4.054], [-1.519, 4.423, -3.02], [-10.634, 4.423, -3.02], [-7.596, 4.423, -3.02], [-4.557, 4.423, -3.02], [-1.519, 1.426, -2.931], [-10.634, 1.426, -2.931], [-7.596, 1.426, -2.931], [-4.557, 1.426, -2.931], [0.0, 1.469, -1.897], [-9.115, 1.469, -1.897], [-6.076, 1.469, -1.897], [-3.038, 1.469, -1.897], [-1.519, 4.288, -1.087], [-10.634, 4.288, -1.087], [-7.596, 4.288, -1.087], [-4.557, 4.288, -1.087], [0.0, 3.079, -1.02], [-9.115, 3.079, -1.02], [-6.076, 3.079, -1.02], [-3.038, 3.079, -1.02], [0.0, 5.69, -0.913], [-9.115, 5.69, -0.913], [-6.076, 5.69, -0.913], [-3.038, 5.69, -0.913], [-1.519, 4.504, 0.913], [-10.634, 4.504, 0.913], [-7.596, 4.504, 0.913], [-4.557, 4.504, 0.913], [-1.519, 1.308, 1.02], [-10.634, 1.308, 1.02], [-7.596, 1.308, 1.02], [-4.557, 1.308, 1.02], [0.0, 0.099, 1.087], [-9.115, 0.099, 1.087], [-6.076, 0.099, 1.087], [-3.038, 0.099, 1.087], [-1.519, 2.918, 1.897], [-10.634, 2.918, 1.897], [-7.596, 2.918, 1.897], [-4.557, 2.918, 1.897], [0.0, 2.961, 2.931], [-9.115, 2.961, 2.931], [-6.076, 2.961, 2.931], [-3.038, 2.961, 2.931], [0.0, 5.772, 3.02], [-9.115, 5.772, 3.02], [-6.076, 5.772, 3.02], [-3.038, 5.772, 3.02], [-10.634, 0.006, 4.054], [-7.596, 0.006, 4.054], [-4.557, 0.006, 4.054], [-1.519, 0.006, 4.054], [0.0, 2.826, 4.864], [-9.115, 2.826, 4.864], [-6.076, 2.826, 4.864], [-3.038, 2.826, 4.864], [-10.634, 1.616, 4.931], [-7.596, 1.616, 4.931], [-4.557, 1.616, 4.931], [-1.519, 1.616, 4.931], [-10.641, 4.229, 5.047], [-7.596, 4.232, 5.043], [-4.55, 4.229, 5.047], [-1.519, 4.228, 5.049], [-9.122, 3.056, 6.874], [-6.069, 3.056, 6.874], [-3.03, 3.032, 6.894], [-0.008, 3.032, 6.894], [-6.065, 5.671, 6.991], [-0.01, 5.657, 7.001], [-9.127, 5.671, 6.991], [-3.028, 5.657, 7.001], [-7.596, 4.471, 7.017], [-4.547, 4.452, 7.038], [-10.645, 4.452, 7.038], [-1.519, 4.438, 7.05], [-9.128, 1.478, 7.865], [-6.063, 1.478, 7.865], [-3.024, 1.452, 7.901], [-0.014, 1.452, 7.901], [-7.596, 1.532, 8.899], [-10.637, 1.493, 8.943], [-4.554, 1.494, 8.942], [-7.596, 4.362, 8.947], [-1.519, 1.437, 8.987], [-4.541, 4.32, 8.985], [-10.65, 4.321, 8.985], [-1.519, 4.293, 9.007], [-9.112, 4.444, 9.961], [-6.079, 4.444, 9.96], [-3.033, 4.292, 10.037], [-0.006, 4.292, 10.037], [-7.596, 1.422, 10.815], [-10.655, 1.341, 10.877], [-4.536, 1.341, 10.876], [-1.519, 1.207, 10.934], [-9.086, 0.2, 10.942], [-6.106, 0.201, 10.941], [-9.081, 2.879, 10.996], [-6.11, 2.879, 10.995], [-3.086, 0.056, 11.019], [-12.105, 0.056, 11.02], [-3.037, 2.724, 11.052], [-0.001, 2.724, 11.053], [-10.63, 1.686, 12.843], [-4.561, 1.687, 12.842], [-9.178, 2.873, 12.893], [-6.013, 2.874, 12.893], [-1.519, 1.416, 12.967], [-1.519, 4.174, 13.013], [-7.595, 1.842, 12.988], [-2.872, 2.798, 13.051], [-0.167, 2.798, 13.052], [-5.884, 4.272, 13.977], [-9.306, 4.271, 13.978], [-11.73, 5.615, 14.135], [-3.463, 5.615, 14.135], [-7.596, 5.789, 14.63], [-11.83, 3.184, 14.778], [-3.362, 3.184, 14.778], [-9.884, 3.07, 16.122], [-5.308, 3.069, 16.122], [-1.52, 2.975, 16.25], [-1.519, 0.066, 17.441], [-5.52, 0.12, 17.393], [-9.673, 0.12, 17.393], [-7.597, 1.561, 17.968], [-3.524, 1.457, 18.263], [-11.668, 1.457, 18.264], [-7.598, 4.402, 19.372], [-3.542, 4.357, 19.522], [-11.649, 4.357, 19.523], [-5.595, 1.283, 20.649], [-1.518, 1.27, 20.726], [-9.601, 1.285, 20.653], [-5.59, 4.134, 22.046], [-1.515, 4.134, 22.102], [-9.609, 4.134, 22.057], [-7.599, 5.581, 22.706], [-3.563, 5.56, 22.74], [-11.629, 5.566, 22.746], [-7.599, 2.623, 24.103], [-3.559, 2.611, 24.096], [-11.63, 2.609, 24.118], [-5.594, 5.34, 25.282], [-1.523, 5.308, 25.284], [-9.606, 5.316, 25.308]]}}, {"contact_face": "(110)", "contact_strains_percent": [-3.2, -6.1], "area_angstrom2": 70.6, "formula": "Ga71Ge18O113Sr24", "electron_barrier_eV": 0.04, "hole_barrier_eV": 4.15, "interface_energy_J_per_m2": -2.08, "rough_electron_barriers_at_the_semiconductors_upper_and_lower_faces_from_the_field_in_its_middle_eV": [0.17, -0.09], "k_mesh": [6, 2, 1], "largest_force_eV_per_angstrom": 0.106, "relaxation_settled": true, "thickest_mixed_layer_angstrom": 1.5, "contact_atoms": 42, "contact_atoms_over_3.6_angstrom_from_the_semiconductors": 28, "structure_from_the_learned_potential": {"lattice_angstrom": [[0.0, 5.808, 0.0], [-12.153, 0.0, 0.0], [-4.368, -2.061, 44.759]], "species": ["Ge", "Ge", "Ge", "Ge", "Ge", "Ge", "Sr", "Sr", "Sr", "O", "O", "O", "Sr", "Sr", "Sr", "O", "O", "O", "Ga", "Ga", "Ga", "Ga", "O", "O", "O", "O", "O", "O", "O", "O", "O", "Ga", "O", "Ga", "O", "Ga", "Ga", "Ga", "Ga", "Ga", "Ga", "O", "O", "O", "O", "O", "O", "O", "O", "Ga", "Ga", "Ga", "Ga", "Ga", "Ga", "Ga", "Ga", "O", "O", "O", "O", "O", "O", "O", "O", "O", "O", "O", "O", "O", "O", "O", "O", "Ga", "Ga", "Ga", "Ga", "Ga", "Ga", "Ga", "Ga", "O", "O", "O", "O", "O", "O", "O", "O", "Ga", "Ga", "Ga", "Ga", "Ga", "Ga", "Ga", "Ga", "O", "O", "O", "O", "O", "O", "O", "O", "O", "O", "O", "O", "O", "O", "O", "O", "Ga", "Ga", "Ga", "Ga", "Ga", "Ga", "Ga", "Ga", "O", "O", "O", "O", "O", "O", "O", "O", "Ga", "Ga", "Ga", "Ga", "Ga", "Ga", "Ga", "Ga", "O", "O", "O", "O", "O", "O", "O", "O", "O", "O", "O", "O", "O", "O", "O", "Ga", "O", "Ga", "Ga", "Ga", "Ga", "Ga", "Ga", "Ga", "O", "O", "O", "O", "O", "O", "O", "O", "Ga", "Ga", "Ga", "Ga", "Ga", "Ga", "O", "Ga", "O", "O", "O", "O", "O", "Ga", "O", "O", "O", "O", "Ga", "Ga", "O", "Ga", "O", "Sr", "Sr", "O", "O", "O", "Sr", "O", "Sr", "Sr", "Sr", "Ge", "Ge", "Ge", "Ge", "Ge", "Ge", "Sr", "Sr", "Sr", "Sr", "Sr", "Sr", "Ge", "Ge", "Ge", "Ge", "Ge", "Ge", "Sr", "Sr", "Sr", "Sr", "Sr", "Sr"], "cartesian_positions_angstrom": [[-11.178, 5.667, -18.272], [-7.153, 5.587, -18.173], [-3.102, 5.724, -18.058], [-1.055, 4.241, -17.636], [-5.091, 4.223, -17.512], [-9.23, 4.232, -17.521], [-9.135, 1.354, -16.125], [-5.362, 1.375, -16.065], [-0.838, 1.387, -16.031], [-1.03, 3.82, -15.83], [-7.272, 2.167, -14.961], [-11.024, 1.224, -14.753], [-3.084, 4.498, -14.486], [-11.392, 4.545, -14.202], [-7.158, 4.534, -14.064], [-4.986, 0.19, -13.923], [-1.395, 0.178, -13.892], [-8.861, 0.366, -13.384], [-7.631, 1.772, -13.165], [-10.415, 1.592, -13.075], [-4.384, 1.63, -12.947], [-1.741, 1.672, -12.93], [-9.143, 3.022, -12.931], [-0.143, 2.71, -12.833], [-5.929, 2.751, -12.792], [-10.643, 1.572, -11.153], [-7.58, 1.687, -11.111], [-7.525, 4.352, -11.067], [-10.695, 4.299, -11.051], [-4.452, 1.543, -10.994], [-1.636, 1.548, -10.987], [-9.093, 3.182, -10.961], [-1.6, 4.183, -10.939], [-0.016, 3.017, -10.914], [-4.474, 4.196, -10.93], [-6.064, 3.054, -10.863], [-3.044, 2.954, -10.59], [-7.591, 0.123, -10.081], [-10.638, 0.053, -10.05], [-1.538, 5.764, -9.976], [-4.54, -0.032, -9.961], [-9.108, 0.09, -9.061], [-12.149, 0.073, -9.023], [-6.091, 0.086, -9.024], [-9.114, 2.928, -9.041], [-12.157, 2.879, -8.983], [-3.034, 0.032, -8.942], [-6.066, 2.901, -8.95], [-3.04, 2.859, -8.759], [-10.617, 2.928, -7.937], [-7.617, 2.937, -7.923], [-1.457, 2.912, -7.805], [-4.609, 2.92, -7.783], [-9.114, 5.765, -7.068], [-6.102, 5.76, -7.041], [-12.13, 5.754, -7.04], [-3.034, 5.724, -7.007], [-10.619, 4.541, -7.078], [-7.611, 4.544, -7.058], [-1.485, 4.539, -6.998], [-4.586, 4.551, -6.992], [-10.621, 1.36, -6.94], [-7.61, 1.364, -6.935], [-1.49, 1.323, -6.879], [-4.582, 1.324, -6.875], [-3.034, 0.15, -5.065], [0.027, 0.15, -5.072], [-9.117, 0.15, -5.089], [-6.102, 0.152, -5.07], [-3.038, 2.77, -4.931], [0.0, 2.77, -4.931], [-9.115, 2.77, -4.931], [-6.076, 2.77, -4.931], [-1.519, 1.561, -4.864], [-10.634, 1.561, -4.864], [-7.596, 1.561, -4.864], [-4.557, 1.561, -4.864], [-3.038, 4.38, -4.054], [0.0, 4.38, -4.054], [-9.115, 4.38, -4.054], [-6.076, 4.38, -4.054], [-1.519, 4.423, -3.02], [-10.634, 4.423, -3.02], [-7.596, 4.423, -3.02], [-4.557, 4.423, -3.02], [-1.519, 1.426, -2.931], [-10.634, 1.426, -2.931], [-7.596, 1.426, -2.931], [-4.557, 1.426, -2.931], [0.0, 1.469, -1.897], [-9.115, 1.469, -1.897], [-6.076, 1.469, -1.897], [-3.038, 1.469, -1.897], [-1.519, 4.288, -1.087], [-10.634, 4.288, -1.087], [-7.596, 4.288, -1.087], [-4.557, 4.288, -1.087], [0.0, 3.079, -1.02], [-9.115, 3.079, -1.02], [-6.076, 3.079, -1.02], [-3.038, 3.079, -1.02], [0.0, 5.69, -0.913], [-9.115, 5.69, -0.913], [-6.076, 5.69, -0.913], [-3.038, 5.69, -0.913], [-1.519, 4.504, 0.913], [-10.634, 4.504, 0.913], [-7.596, 4.504, 0.913], [-4.557, 4.504, 0.913], [-1.519, 1.308, 1.02], [-10.634, 1.308, 1.02], [-7.596, 1.308, 1.02], [-4.557, 1.308, 1.02], [0.0, 0.099, 1.087], [-9.115, 0.099, 1.087], [-6.076, 0.099, 1.087], [-3.038, 0.099, 1.087], [-1.519, 2.918, 1.897], [-10.634, 2.918, 1.897], [-7.596, 2.918, 1.897], [-4.557, 2.918, 1.897], [0.0, 2.961, 2.931], [-9.115, 2.961, 2.931], [-6.076, 2.961, 2.931], [-3.038, 2.961, 2.931], [0.0, 5.772, 3.02], [-9.115, 5.772, 3.02], [-6.076, 5.772, 3.02], [-3.038, 5.772, 3.02], [-10.634, 0.006, 4.054], [-7.596, 0.006, 4.054], [-4.557, 0.006, 4.054], [-1.519, 0.006, 4.054], [0.0, 2.826, 4.864], [-9.115, 2.826, 4.864], [-6.076, 2.826, 4.864], [-3.038, 2.826, 4.864], [-10.634, 1.616, 4.931], [-7.596, 1.616, 4.931], [-4.557, 1.616, 4.931], [-1.519, 1.616, 4.931], [-10.612, 4.24, 5.074], [-7.596, 4.237, 5.092], [-4.58, 4.232, 5.066], [-1.516, 4.237, 5.062], [-12.131, 3.078, 6.876], [-3.059, 3.062, 6.877], [-9.114, 3.03, 6.938], [-6.076, 3.012, 6.947], [-3.064, 5.645, 6.984], [-12.125, 5.658, 7.017], [-6.087, 5.654, 7.057], [-1.52, 4.474, 6.997], [-9.107, 5.664, 7.076], [-4.589, 4.435, 7.031], [-10.605, 4.448, 7.044], [-7.596, 4.436, 7.067], [-3.105, 1.465, 7.781], [-12.093, 1.491, 7.787], [-9.079, 1.466, 7.948], [-6.089, 1.441, 7.958], [-1.524, 1.548, 8.756], [-1.524, 4.363, 8.941], [-10.652, 1.535, 8.975], [-4.522, 1.435, 8.987], [-4.559, 4.294, 9.009], [-7.6, 4.274, 9.03], [-10.639, 4.331, 9.039], [-7.591, 1.439, 9.053], [-0.027, 4.534, 9.96], [-3.031, 4.431, 9.95], [-9.104, 4.34, 10.06], [-6.081, 4.18, 10.038], [-1.532, 1.537, 10.573], [-10.563, 1.386, 10.878], [-0.096, 0.293, 10.979], [-4.624, 1.276, 10.933], [-2.891, 0.178, 10.968], [-9.174, 0.096, 11.026], [-0.237, 2.988, 11.034], [-6.02, 2.638, 11.048], [-2.966, 2.871, 11.05], [-7.559, 1.345, 11.04], [-6.042, 5.752, 11.063], [-9.071, 2.812, 11.132], [-10.742, 1.8, 12.752], [-4.279, 1.271, 12.897], [-12.15, 2.979, 12.902], [-3.293, 2.769, 12.922], [-7.739, 1.28, 12.969], [-8.923, 2.67, 13.24], [-1.582, 2.248, 13.595], [-5.994, 5.462, 13.543], [-1.92, 5.678, 13.513], [-7.99, 4.139, 13.829], [-11.899, 4.433, 13.927], [-3.798, 4.153, 13.942], [-9.754, 5.768, 14.14], [-9.573, 2.237, 15.022], [-11.488, 3.058, 16.014], [-7.608, 3.007, 15.971], [-3.386, 3.104, 16.079], [-3.386, 0.168, 17.467], [-7.438, 0.133, 17.491], [-11.55, 0.158, 17.532], [-5.427, 4.516, 18.064], [-1.385, 4.535, 18.135], [-9.501, 4.585, 18.118], [-9.488, 1.691, 19.44], [-1.39, 1.672, 19.466], [-5.437, 1.665, 19.426], [-11.506, 4.741, 20.683], [-3.421, 4.745, 20.655], [-7.466, 4.748, 20.662], [-11.499, 1.885, 22.056], [-3.42, 1.891, 22.035], [-7.469, 1.897, 22.052], [-9.484, 0.432, 22.665], [-1.381, 0.437, 22.639], [-5.448, 0.445, 22.658], [-9.483, 3.383, 24.08], [-1.379, 3.381, 24.033], [-5.45, 3.406, 24.042], [-11.522, 0.636, 25.263], [-3.385, 0.647, 25.186], [-7.495, 0.646, 25.271]]}, "structure_relaxed_in_r2scan": {"lattice_angstrom": [[0.0, 5.808, 0.0], [-12.153, 0.0, 0.0], [-4.351, -1.99, 44.777]], "species": ["Ge", "Ge", "Ge", "Ge", "Ge", "Ge", "Sr", "Sr", "Sr", "O", "O", "O", "Sr", "Sr", "Sr", "O", "O", "O", "Ga", "Ga", "Ga", "Ga", "O", "O", "O", "O", "O", "O", "O", "O", "O", "Ga", "O", "Ga", "O", "Ga", "Ga", "Ga", "Ga", "Ga", "Ga", "O", "O", "O", "O", "O", "O", "O", "O", "Ga", "Ga", "Ga", "Ga", "Ga", "Ga", "Ga", "Ga", "O", "O", "O", "O", "O", "O", "O", "O", "O", "O", "O", "O", "O", "O", "O", "O", "Ga", "Ga", "Ga", "Ga", "Ga", "Ga", "Ga", "Ga", "O", "O", "O", "O", "O", "O", "O", "O", "Ga", "Ga", "Ga", "Ga", "Ga", "Ga", "Ga", "Ga", "O", "O", "O", "O", "O", "O", "O", "O", "O", "O", "O", "O", "O", "O", "O", "O", "Ga", "Ga", "Ga", "Ga", "Ga", "Ga", "Ga", "Ga", "O", "O", "O", "O", "O", "O", "O", "O", "Ga", "Ga", "Ga", "Ga", "Ga", "Ga", "Ga", "Ga", "O", "O", "O", "O", "O", "O", "O", "O", "O", "O", "O", "O", "O", "O", "O", "Ga", "O", "Ga", "Ga", "Ga", "Ga", "Ga", "Ga", "Ga", "O", "O", "O", "O", "O", "O", "O", "O", "Ga", "Ga", "Ga", "Ga", "Ga", "Ga", "O", "Ga", "O", "O", "O", "O", "O", "Ga", "O", "O", "O", "O", "Ga", "Ga", "O", "Ga", "O", "Sr", "Sr", "O", "O", "O", "Sr", "O", "Sr", "Sr", "Sr", "Ge", "Ge", "Ge", "Ge", "Ge", "Ge", "Sr", "Sr", "Sr", "Sr", "Sr", "Sr", "Ge", "Ge", "Ge", "Ge", "Ge", "Ge", "Sr", "Sr", "Sr", "Sr", "Sr", "Sr"], "cartesian_positions_angstrom": [[-11.241, 5.65, -18.257], [-7.19, 5.572, -18.192], [-3.105, 5.701, -18.013], [-1.083, 4.192, -17.633], [-5.135, 4.19, -17.496], [-9.258, 4.219, -17.494], [-9.182, 1.367, -16.185], [-5.386, 1.364, -16.148], [-0.835, 1.385, -16.073], [-1.056, 3.77, -15.797], [-7.29, 2.083, -14.972], [-11.02, 1.185, -14.696], [-3.126, 4.552, -14.654], [-11.441, 4.521, -14.282], [-7.172, 4.5, -14.286], [-4.998, 0.223, -13.936], [-1.442, 0.207, -13.923], [-8.805, 0.32, -13.311], [-7.594, 1.742, -13.172], [-10.339, 1.528, -13.06], [-4.393, 1.658, -12.986], [-1.727, 1.683, -12.941], [-9.108, 2.988, -12.904], [-0.164, 2.737, -12.819], [-5.952, 2.772, -12.794], [-10.656, 1.552, -11.15], [-7.559, 1.699, -11.066], [-7.522, 4.35, -10.988], [-10.679, 4.28, -11.002], [-4.456, 1.562, -11.0], [-1.638, 1.554, -10.979], [-9.07, 3.188, -10.964], [-1.59, 4.189, -10.895], [-0.008, 3.016, -10.931], [-4.479, 4.205, -10.899], [-6.062, 3.064, -10.875], [-3.041, 2.967, -10.6], [-7.588, 0.136, -10.059], [-10.638, 0.05, -10.04], [-1.536, 5.783, -9.971], [-4.543, -0.004, -9.973], [-9.112, 0.102, -9.029], [-12.148, 0.072, -8.994], [-6.08, 0.097, -8.994], [-9.111, 2.929, -9.018], [-12.152, 2.873, -8.968], [-3.04, 0.042, -8.928], [-6.056, 2.908, -8.929], [-3.038, 2.864, -8.756], [-10.614, 2.928, -7.936], [-7.611, 2.94, -7.926], [-1.456, 2.916, -7.815], [-4.601, 2.926, -7.786], [-9.113, 5.76, -7.068], [-6.097, 5.758, -7.043], [-12.13, 5.75, -7.04], [-3.033, 5.726, -7.01], [-10.619, 4.533, -7.036], [-7.606, 4.541, -7.023], [-1.489, 4.535, -6.968], [-4.58, 4.548, -6.951], [-10.623, 1.358, -6.906], [-7.605, 1.363, -6.906], [-1.494, 1.326, -6.859], [-4.575, 1.328, -6.851], [-3.033, 0.158, -5.04], [0.022, 0.157, -5.046], [-9.116, 0.156, -5.061], [-6.098, 0.159, -5.044], [-3.038, 2.77, -4.931], [0.0, 2.77, -4.931], [-9.115, 2.77, -4.931], [-6.076, 2.77, -4.931], [-1.519, 1.561, -4.864], [-10.634, 1.561, -4.864], [-7.596, 1.561, -4.864], [-4.557, 1.561, -4.864], [-3.038, 4.38, -4.054], [0.0, 4.38, -4.054], [-9.115, 4.38, -4.054], [-6.076, 4.38, -4.054], [-1.519, 4.423, -3.02], [-10.634, 4.423, -3.02], [-7.596, 4.423, -3.02], [-4.557, 4.423, -3.02], [-1.519, 1.426, -2.931], [-10.634, 1.426, -2.931], [-7.596, 1.426, -2.931], [-4.557, 1.426, -2.931], [0.0, 1.469, -1.897], [-9.115, 1.469, -1.897], [-6.076, 1.469, -1.897], [-3.038, 1.469, -1.897], [-1.519, 4.288, -1.087], [-10.634, 4.288, -1.087], [-7.596, 4.288, -1.087], [-4.557, 4.288, -1.087], [0.0, 3.079, -1.02], [-9.115, 3.079, -1.02], [-6.076, 3.079, -1.02], [-3.038, 3.079, -1.02], [0.0, 5.69, -0.913], [-9.115, 5.69, -0.913], [-6.076, 5.69, -0.913], [-3.038, 5.69, -0.913], [-1.519, 4.504, 0.913], [-10.634, 4.504, 0.913], [-7.596, 4.504, 0.913], [-4.557, 4.504, 0.913], [-1.519, 1.308, 1.02], [-10.634, 1.308, 1.02], [-7.596, 1.308, 1.02], [-4.557, 1.308, 1.02], [0.0, 0.099, 1.087], [-9.115, 0.099, 1.087], [-6.076, 0.099, 1.087], [-3.038, 0.099, 1.087], [-1.519, 2.918, 1.897], [-10.634, 2.918, 1.897], [-7.596, 2.918, 1.897], [-4.557, 2.918, 1.897], [0.0, 2.961, 2.931], [-9.115, 2.961, 2.931], [-6.076, 2.961, 2.931], [-3.038, 2.961, 2.931], [0.0, 5.772, 3.02], [-9.115, 5.772, 3.02], [-6.076, 5.772, 3.02], [-3.038, 5.772, 3.02], [-10.634, 0.006, 4.054], [-7.596, 0.006, 4.054], [-4.557, 0.006, 4.054], [-1.519, 0.006, 4.054], [0.0, 2.826, 4.864], [-9.115, 2.826, 4.864], [-6.076, 2.826, 4.864], [-3.038, 2.826, 4.864], [-10.634, 1.616, 4.931], [-7.596, 1.616, 4.931], [-4.557, 1.616, 4.931], [-1.519, 1.616, 4.931], [-10.616, 4.23, 5.04], [-7.594, 4.228, 5.052], [-4.573, 4.225, 5.035], [-1.516, 4.229, 5.033], [-12.136, 3.07, 6.85], [-3.053, 3.053, 6.852], [-9.11, 3.029, 6.894], [-6.072, 3.014, 6.9], [-3.056, 5.654, 6.941], [-12.129, 5.668, 6.966], [-6.078, 5.655, 6.999], [-1.518, 4.472, 7.003], [-9.104, 5.663, 7.011], [-4.576, 4.437, 7.038], [-10.609, 4.45, 7.042], [-7.589, 4.438, 7.061], [-3.09, 1.458, 7.805], [-12.104, 1.484, 7.807], [-9.08, 1.455, 7.93], [-6.082, 1.436, 7.942], [-1.521, 1.555, 8.771], [-1.519, 4.371, 8.921], [-10.641, 1.534, 8.935], [-4.53, 1.428, 8.954], [-4.548, 4.286, 8.981], [-7.585, 4.269, 8.987], [-10.636, 4.337, 8.992], [-7.586, 1.426, 8.997], [-0.018, 4.511, 9.958], [-3.021, 4.415, 9.964], [-9.098, 4.322, 10.029], [-6.072, 4.175, 10.026], [-1.529, 1.501, 10.62], [-10.55, 1.381, 10.875], [-0.057, 0.294, 10.91], [-4.619, 1.264, 10.951], [-2.917, 0.188, 10.913], [-9.152, 0.1, 10.936], [-0.194, 2.968, 11.011], [-6.031, 2.609, 10.98], [-2.966, 2.862, 11.036], [-7.564, 1.337, 11.038], [-6.047, 5.742, 11.037], [-9.071, 2.791, 11.064], [-10.704, 1.784, 12.746], [-4.325, 1.304, 12.883], [-12.124, 2.96, 12.895], [-3.262, 2.755, 12.93], [-7.743, 1.281, 12.941], [-8.925, 2.657, 13.267], [-1.552, 2.165, 13.485], [-5.999, 5.464, 13.582], [-1.889, 5.667, 14.075], [-8.011, 4.15, 13.786], [-11.906, 4.398, 13.94], [-3.769, 4.119, 13.973], [-9.755, 5.762, 14.31], [-9.57, 2.275, 15.029], [-11.498, 3.046, 16.069], [-7.617, 3.031, 16.022], [-3.519, 3.083, 16.163], [-3.42, 0.184, 17.412], [-7.463, 0.161, 17.416], [-11.571, 0.171, 17.476], [-5.466, 4.535, 18.085], [-1.419, 4.525, 18.076], [-9.516, 4.6, 18.112], [-9.505, 1.698, 19.421], [-1.408, 1.675, 19.431], [-5.464, 1.673, 19.415], [-11.532, 4.753, 20.629], [-3.433, 4.761, 20.605], [-7.481, 4.768, 20.615], [-11.514, 1.902, 22.055], [-3.423, 1.91, 22.018], [-7.499, 1.919, 22.052], [-9.502, 0.448, 22.665], [-1.393, 0.455, 22.637], [-5.464, 0.482, 22.657], [-9.485, 3.413, 24.115], [-1.404, 3.413, 24.061], [-5.46, 3.453, 23.982], [-11.537, 0.683, 25.265], [-3.412, 0.69, 25.205], [-7.486, 0.685, 25.305]]}}], "notes_on_the_results": {"notes": ["in cells 1 and 2 one or more of the contact's atoms have at least four O neighbours, as in their oxide, which the mixed layer's thickness can miss; the barrier is that of this reacted interface", "in cells 1 and 2 the two interfaces together hold much more O than the semiconductor's formula gives, as the search could add and remove atoms; a real contact with less O to draw on could have another barrier", "at electron barriers under 0.31 eV the Fermi level is inside r²SCAN's own conduction band, whose electrons may hold the barrier up", "in all of its cells the two crystals have mixed, so the interface isn't abrupt: the barrier there is that of the mixed layer found, and not of the contact's own crystal and face, and the interface energy includes the heat of that reaction, as far as this thin cell and short search let it go", "the search could add or remove atoms at the chemical potentials given, as if from a reservoir, and the interface energy includes what that gained; had the two crystals been their only source, with pure elements left over, the same cells would give −0.26 J/m², or less if those elements reacted in turn", "the valence edge is the highest level on the k-mesh, without spin–orbit coupling, so the gap and the hole barrier may be a little over this method's converged values"]}, "run_times": ["structure search with the learned potential PET-MAD, 5 runs (207 to 227 atoms): 580 to 1,049 s each on 16 vCPUs (AMD EPYC, Intel Xeon).", "r²SCAN relaxation, 2 runs (226 to 227 atoms): 373 to 382 s each on 16 vCPUs (Intel Xeon).", "r²SCAN single point (227 atoms): 284 s on 60 vCPUs (AMD EPYC).", "r²SCAN single point (226 atoms): 184 s on 60 vCPUs (AMD EPYC)."]}